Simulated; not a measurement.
{"formula": "SrLa3Te4", "space_group": "Cmmm", "property": "surface energy and work function", "of": {"face": "(1 1 0)", "terminations": ["half a plane of SrLa, with 2 Te at 1.88 Å beneath it as cut", "half a plane of SrLa, with 2 Te at 1.88 Å beneath it as cut"]}, "method": {"name": "r²SCAN+rVV10 on a slab", "program": "dft", "known_error": "In our r²SCAN tests, work functions were 0.2 eV too low on average and up to 0.7 (37 faces of 16 crystals), and five elements' mean surface energies within 21% of measurement; compounds' are untested."}, "notes": ["The surface stress is rough: in our test on one face of a metal, it went from 0.8 to 1.9 N/m with the mesh and the thickness.", "The cut leaves half of one plane on each side, and a face that ends in a whole plane can have very different values.", "The slab's two sides end in the same planes, but their atoms may lie differently, so its energy and stress are their means, and any pair of numbers has one for each.", "The slab is bare and stoichiometric. A learned potential (PET-OMat) chose its cut and starting positions, from which r²SCAN+rVV10 relaxed it, with its middle held. A reconstruction may have been missed, and no other thickness was tried.", "The values leave out spin–orbit coupling."], "structure": {"cell": {"a": 9.214, "b": 12.999, "c": 4.58}, "sites": [["Sr", "2a", 0, 0, 0], ["La", "2b", 0.5, 0, 0], ["La", "4f", 0.25, 0.25, 0.5], ["Te", "4h", 0.251, 0, 0.5], ["Te", "4i", 0, 0.2504, 0]], "relaxed_in": "r²SCAN+rVV10", "starting_structure": "a calculated one from the Alexandria database", "slab": {"atoms": 32, "thickness_A": 15.0, "surface_cell": {"a": 4.58, "b": 15.93, "gamma": 90.0}}}, "values": {"mean_surface_energy_J_per_m2": 1.0, "work_function_eV": [2.95, 3.04], "mean_tensile_surface_stress_averaged_over_directions_N_per_m": 0.2, "outer_atoms_move_out_from_slab_middle_A": [{"Sr": 0.03, "La": -0.32}, {"Sr": 0.0, "La": -0.29}]}, "ground_state": {"method": "r²SCAN+rVV10", "program": "dft", "energy_above_hull_meV_per_atom": 26, "magnetic_order": "none"}, "notes_on_the_results": {"notes": ["The cut breaks 8.2 La–Te (3.25 Å) and 8.2 Sr–Te (3.25 to 3.26 Å) bonds per nm², for the two new faces together.", "Another cut of this face gives 1.06 J/m², as the mean of its two sides.", "Another cut of this face gives 1.03 J/m²."]}, "run_times": {"this_property": ["The learned potential PET-OMat, first guess at the structure, which DFT may not use (8 atoms): 8 s on 4 vCPUs (Intel Xeon).", "The learned potential PET-OMat, screening and relaxations of candidate slabs, 3 runs (at most 112 atoms): from 29 s (1 face) to 96 s (13 faces) on 16 vCPUs, summing to 2.8 min.", "r²SCAN+rVV10 relaxation in a fixed cell, 5 runs (cell with vacuum): from 28 s (16 atoms, 32 k-points, 5 steps) to 2.5 min (32 atoms, 24 k-points, 5 steps) on 16 vCPUs, summing to 6.0 min.", "r²SCAN+rVV10 single point, 7 runs: from 24 s (8 atoms, 756 k-points) to 2.7 min (16 atoms, 432 k-points) on 16 vCPUs, summing to 9.4 min.", "r²SCAN+rVV10 single point, 3 runs: from 47 s (8 atoms, 720 k-points) to 2.2 min (32 atoms, 36 k-points, cell with vacuum) on 4 vCPUs (Intel Xeon 6975P-C), summing to 3.9 min.", "Together these used 5.1 vCPU-hours.", "These runs were for 5 cuts of its faces together."]}}